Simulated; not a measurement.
{"formula": "LaRhSb", "space_group": "P6_3/mmc", "property": "relaxed structure and formation energy", "method": {"name": "r²SCAN+rVV10", "program": "dft"}, "notes": ["A learned potential took the relaxation's first steps, and DFT finished it. No distortion of lower symmetry was looked for, except any that an order of spins or orbitals brings, so the crystal may be unstable against one.", "The values with spin–orbit coupling rest on a further run, with no atom moved. All the others leave it out.", "The hull is built from a list of measured and predicted phases of these elements, in the same method. Most of those were relaxed by a learned potential and then loosely by DFT, which in a few left the potential's cell as it was.", "In our tests the cohesive energies of 22 transition metals missed by 0.4 eV per atom on average, and a compound carries its elements' errors in proportion.", "The states at the Fermi level are averaged over about 0.1 eV.", "The formation energy is relative to double hcp La, fcc Rh and rhombohedral Sb."], "values": {"formation_energy_eV_per_atom": -1.063, "energy_above_hull_meV_per_atom": 42, "cohesive_energy_eV_per_atom": 5.35, "band_gap_eV": 0.0, "states_at_fermi_level_per_eV_per_atom": 1.13, "unenhanced_sommerfeld_coefficient_mJ_per_K2_per_mol_of_atoms": 2.66, "density_g_per_cm3": 8.12, "volume_Å3_per_atom": 24.79, "magnetic_order": "none", "formation_energy_with_spin_orbit_eV_per_atom": -1.062, "band_gap_with_spin_orbit_eV": 0.0, "states_at_fermi_level_with_spin_orbit_per_eV_per_atom": 1.12, "dimensions_of_bonding": 3, "is_polar": false, "nearest_neighbours_Å": {"Rh–Sb": 2.6, "La–Rh": 3.35}, "neighbours": {"La": "6 Rh at 3.35 Å and 6 Sb at 3.35 Å", "Rh": "3 Sb at 2.60 Å and 6 La at 3.35 Å", "Sb": "3 Rh at 2.60 Å and 6 La at 3.35 Å"}, "lowest_mixture_of_other_formulas": [{"formula": "LaRh2Sb2", "space_group": "P4/nmm", "share_of_atoms": 0.417, "formation_energy_eV_per_atom": -0.948, "structure_is_by_analogy": true}, {"formula": "LaSb", "space_group": "Fm-3m", "share_of_atoms": 0.333, "formation_energy_eV_per_atom": -1.52, "structure_is_from": "the Materials Project"}, {"formula": "LaRh2", "space_group": "Fd-3m", "share_of_atoms": 0.25, "formation_energy_eV_per_atom": -0.729, "structure_is_from": "the Materials Project"}], "energy_above_that_mixture_meV_per_atom": 21}, "measured": ["Measured on LaRhSb (Pnma): Sommerfeld coefficient 2.57 mJ/(K²·mol of atoms).", "Measured on LaRhSb (Pnma): band gap 0 eV (a metal, no gap)."], "structure": {"cell": {"a": 4.5, "c": 8.478}, "sites": [["La", "2a", 0, 0, 0], ["Rh", "2c", "1/3", "2/3", 0.25], ["Sb", "2d", "1/3", "2/3", 0.75]], "relaxed_in": "r²SCAN+rVV10", "before_relaxation": {"source": "a calculated one from the Alexandria database", "space_group": "P6_3/mmc", "cell": {"a": 4.543, "c": 8.453}, "sites": [["La", "2a", 0, 0, 0], ["Rh", "2c", "1/3", "2/3", 0.25], ["Sb", "2d", "1/3", "2/3", 0.75]]}}, "notes_on_the_results": {"notes": ["The crystal lies 42 meV per atom above another structure of this formula, one from the Materials Project in space group Pnma. That structure has a formation energy of −1.104 eV per atom and 23.2 Å³ per atom, and is listed with 12 atoms in its primitive cell. On its own mesh of k-points, that structure's gap is zero in r²SCAN+rVV10.", "No lower state came from starting with parallel or opposed spins. The first, coarse run had moments, which died in the relaxation."], "on_the_method": {"known_error": "On compounds with a large volume per atom in our tests, it missed measured formation enthalpies by 0.06 eV per atom and volumes by 1.7% on average. Its competing phases and elements may have used any of our builds. Put on one zero, their energies agreed within 0.13 meV per atom in nine of ten, but about one magnetic run in fifty ended in another state."}}, "run_times": {"relaxation_and_ground_state": ["The learned potential PET-MAD, first guess at the structure, which DFT may not use (6 atoms): 13 s on 4 vCPUs (AMD EPYC).", "r²SCAN+rVV10 single point, 11 runs (6 atoms): from 9 s (320 k-points, light settings) to 20 s (320 k-points, spin-polarised, light settings) on 4 vCPUs (Intel Xeon), summing to 2.7 min.", "r²SCAN+rVV10 single point, 5 runs (12 atoms, spin-polarised, light settings): from 9 s to 33 s (both of those: 160 k-points) on 16 vCPUs (Intel Xeon), summing to 83 s.", "r²SCAN+rVV10 relaxation, 3 runs (6 atoms, 5 steps): from 10 s (726 k-points) to 20 s (320 k-points, spin-polarised) on 16 vCPUs (Intel Xeon), summing to 45 s.", "r²SCAN+rVV10 single point with band energies (6 atoms, 405 k-points, bands at 147 k-points): 10 s on 16 vCPUs (Intel Xeon).", "r²SCAN+rVV10 single point with density of states (6 atoms, 196 k-points, 1,568-point k-mesh for the density of states): 19 s on 4 vCPUs (Intel Xeon).", "r²SCAN+rVV10+SOC single point with density of states (6 atoms, 196 k-points, 1,568-point k-mesh for the density of states): 12 s on 16 vCPUs (Intel Xeon).", "Together these used 53 vCPU-minutes."]}}